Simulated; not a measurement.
{"formula": "CaYRu4", "space_group": "F-43m", "property": "magnetic ground state among collinear orders", "method": {"name": "r²SCAN", "program": "dft", "known_error": "On metals with no moment on V to Ni or in an f shell in our tests, it told rightly whether a magnet has a net moment or is an antiferromagnet in 4 of 7, gave moments to 7 of 18 that have no magnetic order, and made weak magnets' moments several times too large. Its competing phases and elements may have used any of our builds. Put on one zero, their energies agreed within 0.13 meV per atom in nine of ten, but about one magnetic run in fifty ended in another state."}, "notes": ["The moments are spins alone, and a site's is that within a sphere whose radius is about 0.4 of its atom's shortest bond.", "r²SCAN can give a metal moments that are too large, or that the real one lacks, and can choose the wrong order."], "caution": "Some of these results are doubtful; see the notes after them.", "structure": {"cell": {"a": 7.54}, "sites": [["Ca", "4a", 0, 0, 0], ["Y", "4c", 0.25, 0.25, 0.25], ["Ru", "16e", 0.625, 0.625, 0.625]], "relaxed_in": "r²SCAN", "starting_structure": "a calculated one from the Alexandria database"}, "values": {"magnetic_order": "ferromagnetic", "kind_of_order_is_decided_in_this_method": true, "net_moment_μB_per_formula_unit": 3.31, "magnetisation_T": 0.36, "site_moments_μB": {"Ca": -0.08, "Y": -0.16, "Ru": 0.93}, "spin_polarisation_at_fermi_level_percent": -10, "list_of_orders": [{"order": "parallel spins", "energy_meV_per_magnetic_atom": 0}, {"order": "spins opposed in none of the Ru–Ru pairs at 2.67 Å and half at 4.62 Å (0.6 μB on only 3/4 of the Ru)", "energy_meV_per_magnetic_atom": 27}, {"order": "spins opposed in 1/3 of the Ru–Ru pairs at 2.67 Å and 2/3 at 4.62 Å (0.4 μB on Ru)", "energy_meV_per_magnetic_atom": 38}, {"order": "spins opposed in 1/3 of the Ru–Ru pairs at 2.67 Å and 2/3 at 4.62 Å (0.3 μB on Ru)", "energy_meV_per_magnetic_atom": 39}]}, "ground_state": {"method": "r²SCAN", "program": "dft", "energy_above_hull_meV_per_atom": 59}, "notes_on_the_results": {"notes": ["By their coarse meshes of k-points, the list's energies can be several meV off.", "The polarisation is averaged over about 0.1 eV, and is negative since it favours the minority spin.", "This is the lowest state found from eight collinear starts. The list's distances and energies, per Ru, are from rougher runs with fewer k-points, on the structure relaxed from parallel spins. With the two compared states relaxed and with the full k-points, the best other state lies 23 meV per Ru higher. The list leaves out the state without moments, which lies at +41.", "The ground state leaves out spin–orbit coupling, which is strong on Ru, and can change or remove the moments, and with them the order and any gap."]}}